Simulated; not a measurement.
{"fragment": "MoO2(NH2)Cl", "formula": "MoH2NO2Cl", "face": "β-Mo₂N(001)", "about": "Part of a network of reactions for the thermal atomic layer deposition of Mo2N on itself. The slab was cut from the crystal at rev-vdW-DF2's lattice (a = 4.244, c = 7.987 Å), and is 10.3 Å thick, with its lowest 67% of atoms held and Mo and N outermost. In rev-vdW-DF2 it had the lowest surface energy of 12 endings with the film's own formula, of 8 low-index faces that aren't polar, each in its smallest cell. In rev-vdW-DF2's tests of this slab with Cl, CO and an adatom, a finer k-mesh than the energies' moved an energy of adsorption by up to 0.03 eV (1.3%), a wider cell (where the site was the same) by 0.01 eV (0.4%), and more held layers by 0.01 eV (0.6%), where the percentages are of those energies' mean size. In rev-vdW-DF2 3.5% of the bulk crystal's phonon modes are imaginary, down to 125i cm⁻¹, so it may distort, though this slab didn't. By that functional's static energies this ending would take up more N wherever the film is stable, so a lone fragment here binds to a face that would probably be partly covered. Vibrations are taken on a rigid slab, so by the reduced mass the stretch of a bond to one of its N, other than H's, can be a quarter or more too low. The film is taken to be this form of the crystal, though it may grow in another, or be amorphous.", "method": "Plane-wave PAW DFT. rev-vdW-DF2 made the structures and vibrations, from starts that learned potentials proposed, and r²SCAN+rVV10, optB88-vdW and RPBE are single points on those structures. optB88-vdW is close kin to rev-vdW-DF2, so their agreement shows little, and RPBE has no dispersion, so it binds large fragments too weakly. A star marks what is adsorbed. Each fragment is alone in its cell on a clean face, where a film that grows is crowded and rough. Energies are electronic, with no zero-point energy unless they say so. The slab is Mo72N36, with its lowest 72 atoms held, in a cell of 1.08 nm² by 25 Å, with a dipole correction. Its k-mesh is 2×2 shifted for structures and 3×3 shifted for energies, which are extrapolated from a Gaussian smearing of 0.2 eV. Each energy had a search for lower electronic states. rev-vdW-DF2's also tested for a magnet, and the other methods have spin only where it found one. Free molecules and solids were relaxed in rev-vdW-DF2 too, in cells and meshes of their own, and each method has one cutoff for them and the slab. Atoms count as bonded within 1.22 times the sum of their covalent radii plus 0.1 Å, and hollows of different stacking aren't told apart. Wavenumbers are with the slab held still, so by the reduced mass the stretch of a bond to one of its atoms is too low, by up to about half where that atom is much the lighter.", "search": "The learned potential PET-MAD relaxed 112 starts, which were made by docking it at random sites. It then tried 96 changes to the lowest. Another learned potential relaxed 144 more starts. DFT relaxed 2 of the proposed structures.", "known_errors": ["Against 9 binding energies of H, O and small molecules on Ru, Rh and Ir, derived from measurements, the mean absolute error was 0.33 eV (29% of the mean size) in rev-vdW-DF2, 0.49 (43%) in r²SCAN+rVV10, 0.33 (29%) in optB88-vdW and 0.29 (25%) in RPBE. In rev-vdW-DF2, all of them were too strong. RPBE's error is mostly that of NH₃ and two alkanes, which it binds too weakly or not at all. In rev-vdW-DF2, 7 differences between them of over 0.2 eV (0.61 on average) were 25% off, and 100% had the right sign. So rev-vdW-DF2 missed our pass mark (0.2 eV and 25%, with differences under 50% off and 85% right in sign). Trends between faces are barely tested. No measured case had a halogen, a precursor or a large ligand, or was on Mo or a compound.", "In all 26 whole reactions that were checked against tabulated enthalpies (of metal halides, carbonyls and RuO₄), all four methods put the way from the gaseous precursor to the film too far uphill, by a mean 1.6 to 1.9 eV a molecule (47% to 57% of the mean size). Their spread doesn't show this error, and how it's shared among the steps is unknown.", "A random 75 early fragments were searched again, about three times as hard and from another seed. In rev-vdW-DF2 that found a state over 0.1 eV lower (3% of a mean formation energy) in 6 of them, by at most 0.8 eV. The larger ones among them had had about 50 to 65 starts on PET-MAD, where later ones have 112."], "first_starts_that_became_something_else_on_PET-MAD": {"MoO2(NH2)* + Cl*": 26, "MoO2Cl* + NH2*": 4, "MoO(NH2)Cl* + O*": 2}, "formation_energy_eV": {"reaction": "Mo(solid) + HCl(g) + NH3(g) + 2 H2O(g) → MoO2(NH2)Cl* + 3 H2(g)", "rev-vdW-DF2": -5.5, "r²SCAN+rVV10": -5.84, "optB88-vdW": -5.83, "RPBE": -3.81, "range": "2.03 eV, 39% of their mean size (0.34 eV without RPBE)", "signs": "agree"}, "in_rev-vdW-DF2": {"bonded": "Mo to 4 Mo; Cl to 1 Mo; N to 1 Mo; O to 1 Mo (×2)", "bonds_to_the_slab_Å": {"Mo1–Mo(s)": [2.69, 2.74, 2.88, 2.91], "Cl2–Mo(s)": [2.48], "N3–Mo(s)": [2.16], "O6–Mo(s)": [2.0], "O7–Mo(s)": [1.99]}, "own_bonds_Å": {"Mo1–Cl2": 2.52, "Mo1–N3": 2.17, "N3–H4": 1.02, "N3–H5": 1.02, "Mo1–O6": 1.84, "Mo1–O7": 1.86}, "bader_charge_e": -1.44, "bader_charges_e": {"Mo1": 1.51, "Cl2": -0.59, "N3": -1.18, "H4": 0.36, "H5": 0.36, "O6": -0.96, "O7": -0.95}, "work_function_eV": {"clean": 4.15, "with_it": 4.33}, "d_band_centre_of_the_bonded_atoms_when_clean_eV": -0.3, "largest_move_of_a_slab_atom_Å": 0.13, "wavenumbers_cm-1": "110 113 140 184 216 229 246 274 313 366 403 456 497 600 667 693 742 753 1484 3363 3453", "poses_and_their_eV_above_it_on_the_structures_mesh": [["Mo to 4 Mo; Cl to 1 Mo; N to 1 Mo; O to 1 Mo (×2)", 0.0], ["Mo to 4 Mo; Cl to 1 Mo; N to 1 Mo; O to 1 Mo (×2)", 0.02]], "structure_Å": "Mo1 0.00 0.00 1.68; Cl2 -1.62 1.84 2.26; N3 1.43 1.61 1.93; H4 1.12 2.49 2.35; H5 2.32 1.33 2.37; O6 1.41 -1.18 1.82; O7 -1.42 -1.20 1.76; Mo(s) 1.49 1.63 -0.22; Mo(s) -1.48 -1.29 -0.22; Mo(s) 1.47 -1.28 -0.17; Mo(s) -1.42 1.65 -0.21"}, "run_times": ["a search for a fragment's poses with the learned potential PET-MAD (115 atoms): 855 s on 16 vCPUs (Intel Xeon).", "relaxations with a learned potential, and not DFT (115 atoms): 30 s on one shared H100.", "rev-vdW-DF2 relaxation of a slab, 3 runs (108 to 115 atoms): 56 to 248 s each on 16 vCPUs (AMD EPYC, Intel Xeon).", "rev-vdW-DF2 single point on a slab, with a search for lower electronic states, 3 runs (108 to 115 atoms): 35 to 776 s each on 16 vCPUs (AMD EPYC, Intel Xeon).", "r²SCAN+rVV10 single point on a slab, with a search for lower electronic states, 2 runs (108 to 115 atoms): 256 to 332 s each on 16 vCPUs (AMD EPYC, Intel Xeon).", "optB88-vdW single point on a slab, with a search for lower electronic states, 2 runs (108 to 115 atoms): 81 to 247 s each on 16 vCPUs (AMD EPYC, Intel Xeon).", "RPBE single point on a slab, with a search for lower electronic states, 2 runs (108 to 115 atoms): 88 to 180 s each on 16 vCPUs (Intel Xeon).", "rev-vdW-DF2 force constants of an adsorbate by finite differences in the DFT code, 2 runs (115 atoms): 401 to 706 s each on 16 vCPUs (AMD EPYC, Intel Xeon)."]}